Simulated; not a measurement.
{"step": "SiO* → O* + Si*", "face": "NiSi(111)", "about": "Part of a survey of atoms and small clusters of C, B, Si and P, some with N or O, which a precursor or co-reactant might leave in the thermal atomic layer deposition of NiSi on itself. The slab was cut from the crystal at rev-vdW-DF2's lattice (a = 5.156, b = 3.364, c = 5.600 Å), and is 8.2 Å thick, with its lowest 57% of atoms held and Ni and Si outermost. In rev-vdW-DF2 it had the lowest surface energy, by only 1 to 3%, of 39 endings of 9 low-index faces that aren't polar, each in its smallest cell, at chemical potentials midway between those of the film's equilibria with its two neighbouring solids. In rev-vdW-DF2's tests of this slab with Cl, CO and an adatom, a finer k-mesh than the energies' moved an energy of adsorption by up to 0.01 eV (0.8%), a wider cell (where the site was the same) by 0.009 eV (0.7%), and more held layers by 0.03 eV (2.3%), where the percentages are of those energies' mean size.", "method": "Plane-wave PAW DFT in our DFT code. rev-vdW-DF2 made the structures and vibrations, from starts that learned potentials proposed, and r²SCAN+rVV10, optB88-vdW and RPBE are single points on those structures. optB88-vdW is close kin to rev-vdW-DF2, so their agreement shows little, and RPBE has no dispersion, so it binds large fragments too weakly. A star marks what is adsorbed. Each fragment is alone in its cell on a clean face, where a film that grows is crowded and rough. Energies are electronic, with no zero-point energy unless they say so. The slab is Ni42Si48, with its lowest 51 atoms held, in a cell of 1.16 nm² by 22.5 Å, with a dipole correction. Its k-mesh is 2×2 shifted for structures and 3×3 shifted for energies, which are extrapolated from a Gaussian smearing of 0.2 eV. Each energy had a search for lower electronic states. rev-vdW-DF2's also tested for a magnet, and the other methods have spin only where it found one. Wavenumbers are with the slab held still, so by the reduced mass the stretch of a bond to one of its atoms is too low, by up to about half where that atom is much the lighter. Reactants and products are each at their lowest found, and apart, from runs that aren't among those timed here. Free molecules and solids were relaxed in rev-vdW-DF2 too, in cells and meshes of their own, and each method has one cutoff for them and the slab. Atoms count as bonded within 1.22 times the sum of their covalent radii plus 0.1 Å, and hollows of different stacking aren't told apart.", "search": "The learned potential PET-MAD began 18 scans and 40 guesses with the bonds half made, and refined the lowest, which it also tried at 24 other places. Another learned potential climbed from 32 copies of the lowest tops. DFT tried 4 of the lowest paths, and a lower one may exist. Moves between sites and conformers are taken to be faster than the step. One calculator jumped between all these structures, which is the likely cause of any warning on its trajectory's energy.", "known_errors": ["Against 15 barriers of small molecules on Ru, Rh, Ir and NiAl, derived from measurements (three are those of functionals that match molecular beams, one of them RPBE), the mean absolute error was 0.41 eV (46% of the mean size) in rev-vdW-DF2, 0.50 (55%) in r²SCAN+rVV10, 0.35 (39%) in optB88-vdW and 0.16 (18%) in RPBE. On average rev-vdW-DF2 put the 7 from the gas 0.56 eV (77%) too low, the 5 splittings on the surface 0.29 eV (31%) too low and the 3 recombinations 0.28 eV (22%) too high. In rev-vdW-DF2, 29 differences between them of over 0.2 eV (0.87 on average) were 58% off, and 86% had the right sign. So rev-vdW-DF2 missed our pass mark (0.2 eV and 25%, with differences under 50% off and 85% right in sign). RPBE met it. Trends between faces are barely tested. No measured case had a halogen, a precursor or a large ligand, or was on Mo or a silicide.", "No measured case had B, Si, P, a bare cluster or a C–C scission, and the error in an energy of formation grows with each atom.", "A random 162 steps were searched again on PET-MAD alone, about three times as hard and from another seed. In rev-vdW-DF2 its top was over 0.1 eV lower (about 14% of a typical barrier) in 24, and that much higher in 11. Only 10 of the lower ones were converged saddles that lead to the products, and those were at most 0.5 eV lower.", "As a test of the program alone, VASP made r²SCAN+rVV10 single points on the same structures for 1099 steps of smaller fragments without spin. Its barriers differed from our DFT code's by a mean 0.004 eV (0.6% of their mean size), and by at most 0.03."], "outcome": "The top is a saddle that was converged on DFT's forces, with a negative curvature along its mode. DFT relaxations from its two sides gave the structures before and after it. Those could stop at 0.05 eV/Å, so either may be a shelf and no true minimum.", "top_above_the_reactants_eV": {"rev-vdW-DF2": 1.08, "r²SCAN+rVV10": 1.44, "optB88-vdW": 0.98, "RPBE": 1.24, "range": "0.46 eV, 39% of their mean size (0.46 eV without RPBE)"}, "top_above_the_free_molecule_eV": {"rev-vdW-DF2": -2.04, "r²SCAN+rVV10": -2.4, "optB88-vdW": -1.95, "RPBE": -1.41, "range": "0.99 eV, 51% of their mean size (0.45 eV without RPBE)", "signs": "agree"}, "reaction_energy_eV": {"rev-vdW-DF2": -0.16, "r²SCAN+rVV10": -0.12, "optB88-vdW": -0.21, "RPBE": -0.09, "range": "0.12 eV, 83% of their mean size (0.09 eV without RPBE)", "signs": "agree"}, "rates": {"about": "By transition-state theory, at kT/h over the highest in free energy of the top and the two sides, with no tunnelling, diffusion or count of equivalent paths. Where two fragments meet, a constant is per site, and is to be multiplied by both coverages. The adsorbate's atoms vibrate harmonically on a rigid slab, with imaginary modes and those under 50 cm⁻¹ raised to that, which understates the entropy of what is loosely bound.", "°C": [200, 300, 400], "forward": {"rev-vdW-DF2_zero_point_change_to_the_top_eV": -0.05, "rev-vdW-DF2_prefactor_over_the_top_at_300_°C_per_s": "1.7e+13", "log10_rate_constant_per_s": {"rev-vdW-DF2": [2.2, 4.2, 5.6], "r²SCAN+rVV10": [-1.6, 1.1, 2.9], "optB88-vdW": [3.3, 5.1, 6.3], "RPBE": [0.5, 2.8, 4.4], "range": [4.9, 4.0, 3.4], "range_without_RPBE": [4.9, 4.0, 3.4]}}, "backward": {"rev-vdW-DF2_zero_point_change_to_the_top_eV": -0.04, "rev-vdW-DF2_prefactor_over_the_top_at_300_°C_per_s": "1.2e+13", "log10_rate_constant_per_s": {"rev-vdW-DF2": [0.1, 2.4, 4.1], "r²SCAN+rVV10": [-3.2, -0.3, 1.7], "optB88-vdW": [0.7, 2.9, 4.5], "RPBE": [-0.8, 1.7, 3.4], "range": [3.9, 3.2, 2.8], "range_without_RPBE": [3.9, 3.2, 2.8]}}, "from_the_gas": {"about": "Of an ideal gas that is trapped at every collision, and then either leaves or takes this step, on 15 sites a nm².", "collisions_per_site_and_s_at_10_Pa": [12000.0, 11000.0, 10000.0], "log10_chance_per_collision": {"rev-vdW-DF2": [0.0, 0.0, 0.0], "r²SCAN+rVV10": [0.0, 0.0, 0.0], "optB88-vdW": [0.0, 0.0, 0.0], "RPBE": [0.0, 0.0, 0.0], "range": [0.0, 0.0, 0.0], "range_without_RPBE": [0.0, 0.0, 0.0]}}}, "in_rev-vdW-DF2": {"apart": {"SiO*": "O to 1 Si; Si to 3 Ni and 3 Si", "O*": "O to 2 Si", "Si*": "Si to 2 Ni and 3 Si"}, "along_the_path": {"before": {"eV_against_the_top_on_the_structures_mesh": -0.71, "parting_O1–Si2_Å": 1.72, "bonded": "O to 1 Si; Si to 1 Ni and 3 Si"}, "top": {"eV_against_the_top_on_the_structures_mesh": 0.0, "parting_O1–Si2_Å": 2.02, "bonded": "O to 2 Si; Si to 1 Ni and 3 Si"}, "after": {"eV_against_the_top_on_the_structures_mesh": -1.26, "parting_O1–Si2_Å": 3.78, "bonded": "O to 2 Si; Si to 2 Ni and 3 Si"}}, "at_the_top": {"bonds_to_the_slab_Å": {"O1–Si(s)": [1.72, 1.99], "Si2–Si(s)": [2.33, 2.61, 2.72], "Si2–Ni(s)": [2.59]}, "own_bonds_Å": {"O1–Si2": 2.02}, "bader_charge_e": -1.07, "bader_charges_e": {"O1": -1.6, "Si2": 0.53}, "work_function_eV": {"clean": 4.92, "with_it": 4.97}, "d_band_centre_of_the_bonded_atoms_when_clean_eV": -2.19, "largest_move_of_a_slab_atom_Å": 0.29, "wavenumbers_cm-1": "179i 134 193 279 328 558", "structure_Å": "O1 0.00 0.00 0.84; Si2 -0.70 -1.89 1.04; Si(s) -0.78 1.51 -0.19; Si(s) 1.14 -0.46 -0.35; Ni(s) -0.01 -2.22 -1.43; Si(s) -2.21 -1.39 -0.65; Si(s) 0.80 -3.82 0.12"}}, "notes": ["No barrier was sought between the gas and its adsorbed state."], "run_times": ["a search for a fragment's poses with the learned potential PET-MAD (92 atoms): 186 s on 16 vCPUs (AMD EPYC).", "a search for a step's saddles with the learned potential PET-MAD (92 atoms): 1,437 s on 16 vCPUs (Intel Xeon).", "rev-vdW-DF2 search for a saddle and its ends in our DFT code, with the learned potential PET-MAD choosing the steps, 2 runs (92 atoms): 344 to 811 s each on 16 vCPUs (AMD EPYC).", "rev-vdW-DF2 relaxation of a slab in our DFT code (90 atoms): 40 s on 16 vCPUs (AMD EPYC).", "rev-vdW-DF2 single point on a slab in our DFT code, with a search for lower electronic states, 3 runs (90 to 92 atoms): 17 to 588 s each on 16 vCPUs (AMD EPYC, Intel Xeon).", "r²SCAN+rVV10 single point on a slab in our DFT code, with a search for lower electronic states, 2 runs (90 to 92 atoms): 106 to 141 s each on 16 vCPUs (AMD EPYC).", "optB88-vdW single point on a slab in our DFT code, with a search for lower electronic states, 2 runs (90 to 92 atoms): 37 to 87 s each on 16 vCPUs (AMD EPYC, Intel Xeon).", "RPBE single point on a slab in our DFT code, with a search for lower electronic states, 2 runs (90 to 92 atoms): 27 to 41 s each on 16 vCPUs (AMD EPYC).", "searches for saddles and their ends with a learned potential, and not DFT (92 atoms): 18 s on one shared H100.", "rev-vdW-DF2 force constants of an adsorbate by finite differences in our DFT code (92 atoms): 165 s on 16 vCPUs (AMD EPYC)."]}